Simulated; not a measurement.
{"formula": "ScCrRu4Ga2", "space_group": "P4/mmm", "property": "optical response and colour of a metal", "method": {"name": "r²SCAN", "program": "dft", "known_error": "In our tests on 21 metals, its reflectance near 633 nm missed the measured one by 4 percentage points in the median, but by 19 to 28 in copper, TiN and AuAl₂, and in an earlier test by 38 in VN."}, "notes": ["The spectrum is that of independent particles, without local fields or spin–orbit coupling. The free electrons' damping isn't calculated, but taken as 0.1 eV. The transitions between bands are smeared by 0.1 eV, and their lifetimes, which would smooth peaks and dips, are left out.", "A reflectance is a flat surface's at normal incidence, and the colour is that of its mirror reflection in daylight. They and ε are means over polarisations. The film is free-standing and has that mean ε, and the sunlight is AM1.5G. The sphere is far smaller than the wavelength, and a value for a range is a mean over photon energy. The dip is the lowest clear local minimum from 390 to 750 nm, and its place is only rough.", "The lowest plasmon is taken as the first energy at which ε₁ rises through zero with an ε₂ under 2, or under 5 if that zero is sharp. The strongest peak of energy loss can lie far higher. Over 8 eV ε₁ often grazes zero, so the plasmon can be many eV wide, and another zero could have counted. Its energy hasn't been tested against measurement.", "The remaining notes are on the crystal's structure and ground state.", "r²SCAN puts the magnetic metals Cr, Fe and Co too low in energy beside many of their compounds, so one that has been made can seem unstable, most of all where that element is among its competing phases."], "values": {"unscreened_plasma_energy_of_free_electrons_eV": 3.46, "least_unscreened_plasma_energy_over_polarisations_eV": 2.81, "polarisation_of_plasmon_and_onset": "across c", "lowest_plasmon_eV": 16.78, "interband_onset_eV": null, "reflectance_percent": {"450 nm": 58, "550 nm": 56, "633 nm": 59, "650 nm": 59}, "permittivity_at_633_nm": {"ε1": 3.7, "ε2": 30}, "dip_in_reflectance": {"wavelength_nm": 580, "reflectance_percent": 55}, "interband_ε2": {"0.5 eV": 25, "0.75 eV": 28, "1 eV": 29, "1.25 eV": 47, "1.5 eV": 38, "2 eV": 28, "3 eV": 22, "5 eV": 10}, "colour_CIELAB": {"L*": 80, "a*": 0, "b*": -2, "C*": 2}, "sunlight_absorbed_by_an_opaque_piece_percent": 41, "daylight_through_a_10_nm_film_percent": 15, "width_of_hyperbolic_range_eV": 0.0, "absorption_of_a_small_sphere_in_water_um2_per_um3": {"400 to 700 nm": 9.4, "700 to 1350 nm": 3.0}, "mean_interband_ε2_from_800_to_2500_nm": 34}, "structure": {"cell": {"a": 4.259, "c": 6.141}, "sites": [["Sc", "1a", 0, 0, 0], ["Cr", "1d", 0.5, 0.5, 0.5], ["Ru", "4i", 0, 0.5, 0.2669], ["Ga", "1b", 0, 0, 0.5], ["Ga", "1c", 0.5, 0.5, 0]], "relaxed_in": "r²SCAN", "starting_structure": "a calculated one from the Open Quantum Materials Database"}, "ground_state": {"method": "r²SCAN", "program": "dft", "energy_above_hull_meV_per_atom": 23, "magnetic_order": "none"}, "notes_on_the_results": {"notes": ["The free electrons' plasma energy is 3.46 eV (3.7 across c and 2.8 along c). The plasmon is given for light polarised across c, where the crystal conducts best. That polarisation's ε₁ first rises through zero at 0.61 eV, but with an ε₂ of 31 that is too damped to count as a plasmon. The lowest zero that is sharp, or has little loss, is the plasmon at 16.78 eV.", "Up to 8 eV, the mean ε₂ of the transitions between bands has a local peak of 47 at 1.3 eV. For light polarised across c, the ε₂ of the transitions between bands is already over 1 at 0.3 eV, the lowest energy that is looked at, so no onset is given. A clear window, in which it stays under 1 just above the plasmon, is looked for only where the plasmon lies under 5 eV.", "At 633 nm, by axis, ε is 6.0 + 32i across c and −0.76 + 27i along c.", "The absorption of a small sphere of it in water has no strong, clear peak between 0.5 and 5 eV, but rises to 50 μm² per μm³ by 5 eV. The sphere's plasmon needs ε₁ near −3.5 and a small ε₂.", "From 3.38 eV to 3.85 eV, ε₁ is negative for one polarisation and positive for another, and that is the widest of several such stretches. But to count as hyperbolic it has to be larger in size than ε₂ in both, and no such range is 0.05 eV wide. Within that stretch it comes nearest at 3.64 eV, where ε is 1.7 + 17i across c and −2.2 + 18i along c."]}, "run_times": {"this_property": ["r²SCAN single point with independent-particle optics (8 atoms, 490 k-points, 245-point k-mesh for the optics, 123 bands, k·p interpolation between the k-points): 45 s on 4 vCPUs (AMD EPYC)."]}}